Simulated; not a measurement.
{"formula": "CaSnS2F", "space_group": "P4/nmm", "property": "phonon spectrum", "method": {"name": "harmonic phonons by finite displacements in r²SCAN+rVV10", "program": "The DFT code for the forces and phonopy 4.13 for the interpolation, with our own scripts for the force constants and sums", "known_error": "In our tests on crystals that r²SCAN makes metals without moments, the entropy at 298 K was typically 2% from the measured one and at worst 13% too low (13 crystals), the highest optical frequency at Γ, without any longitudinal shift, typically 4% and at worst 14% (14), and the zone's boundary wasn't tested."}, "notes": ["The force constants are from frozen waves at 6 distinct wavevectors, on a superlattice that is at least 7 Å across. The softest waves were calculated again with more k-points.", "The electrons are smeared by 0.15 eV, which weakens any anomaly that comes from the Fermi surface.", "The sums over the modes are given whether or not the crystal survives to each temperature, and leave out anharmonicity, thermal expansion and the electrons' part.", "The k-points can move a metal's low modes far: in our tests a denser mesh raised one by half in one metal, and made a large imaginary one real in another.", "An instability that the Fermi surface causes between the calculated wavevectors could be missed, as could a weak one to a uniform strain.", "The Debye temperature is that of a Debye spectrum with the same mean frequency, and can lie far from the usual one, which rests on the sound waves.", "The dispersion's lines are in the reciprocal axes of the conventional cell, and run from Γ up to the wave that doubles the primitive cell. A point with * is interpolated, which is least sure for the lowest branches, and can make a real mode imaginary. On a superlattice under 10 Å across, a low mode with * can be off by half or more, as one was in our test of HfVGe.", "The values leave out spin–orbit coupling."], "caution": "Some of these results are doubtful; see the notes after them.", "values": {"has_imaginary_modes": false, "highest_frequency_cm-1": 415, "optical_frequencies_at_gamma_cm-1": [40, 40, 55, 55, 78, 120, 120, 123, 142, 142, 154, 154, 182, 182, 184, 195, 215, 215, 258, 272, 274, 274, 301, 366, 366, 392, 415], "frequencies_at_zone_boundary_cm-1": {"Z": [21, 21, 30, 30, 34, 57, 57, 63, 119, 119, 132, 143, 143, 154, 154, 182, 182, 187, 188, 215, 215, 258, 273, 274, 274, 304, 366, 366, 392, 414], "X": [79, 79, 87, 87, 123, 123, 128, 128, 152, 152, 157, 157, 162, 162, 173, 173, 210, 210, 231, 231, 267, 267, 280, 280, 318, 318, 335, 335, 364, 364], "R": [79, 79, 87, 87, 121, 121, 129, 129, 152, 152, 157, 157, 162, 162, 174, 174, 210, 210, 231, 231, 267, 267, 280, 280, 318, 318, 335, 335, 364, 364], "A": [84, 84, 98, 98, 98, 98, 158, 158, 169, 169, 175, 175, 200, 200, 206, 206, 212, 212, 218, 218, 226, 226, 284, 284, 293, 293, 336, 336, 400, 400], "M": [84, 84, 97, 97, 98, 98, 158, 158, 169, 169, 175, 175, 201, 201, 206, 206, 209, 209, 221, 221, 224, 224, 284, 284, 293, 293, 336, 336, 400, 400]}, "dispersion_cm-1": {"(ζ, 0, 0)": {"ζ = 0": [0, 0, 0, 40, 40, 55, 55, 78, 120, 120, 123, 142, 142, 154, 154, 182, 182, 184, 195, 215, 215, 258, 272, 274, 274, 301, 366, 366, 392, 415], "ζ = 1/4*": [56, 65, 69, 72, 86, 94, 99, 112, 131, 145, 154, 157, 169, 171, 174, 181, 184, 198, 199, 204, 250, 256, 259, 284, 293, 308, 352, 359, 375, 388], "ζ = 1/2": [79, 79, 87, 87, 123, 123, 128, 128, 152, 152, 157, 157, 162, 162, 173, 173, 210, 210, 231, 231, 267, 267, 280, 280, 318, 318, 335, 335, 364, 364]}, "(ζ, ζ, 0)": {"ζ = 0": [0, 0, 0, 40, 40, 55, 55, 78, 120, 120, 123, 142, 142, 154, 154, 182, 182, 184, 195, 215, 215, 258, 272, 274, 274, 301, 366, 366, 392, 415], "ζ = 1/4*": [72, 73, 91, 99, 102, 109, 117, 122, 158, 162, 173, 175, 176, 176, 187, 188, 196, 199, 199, 222, 247, 249, 251, 292, 292, 304, 332, 365, 370, 387], "ζ = 1/2": [84, 84, 97, 97, 98, 98, 158, 158, 169, 169, 175, 175, 201, 201, 206, 206, 209, 209, 221, 221, 224, 224, 284, 284, 293, 293, 336, 336, 400, 400]}, "(0, 0, ζ)": {"ζ = 0": [0, 0, 0, 40, 40, 55, 55, 78, 120, 120, 123, 142, 142, 154, 154, 182, 182, 184, 195, 215, 215, 258, 272, 274, 274, 301, 366, 366, 392, 415], "ζ = 1/4*": [13, 13, 22, 36, 36, 56, 56, 71, 119, 119, 128, 143, 143, 154, 154, 182, 182, 185, 193, 215, 215, 258, 273, 274, 274, 302, 366, 366, 392, 415], "ζ = 1/2": [21, 21, 30, 30, 34, 57, 57, 63, 119, 119, 132, 143, 143, 154, 154, 182, 182, 187, 188, 215, 215, 258, 273, 274, 274, 304, 366, 366, 392, 414]}}, "density_of_states": {"bin_width_cm-1": 25, "percent_of_modes": [0, 1, 4, 11, 7, 7, 15, 11, 10, 4, 7, 7, 2, 4, 5, 4, 0]}, "mean_frequency_cm-1": 201, "mean_frequency_by_element_cm-1": {"Ca": 209, "Sn": 114, "S": 197, "F": 290}, "debye_temperature_of_the_mean_frequency_K": 386, "widest_gap_cm-1": 0, "zero_point_energy_meV_per_atom": 37.5, "vibrational_free_energy_meV_per_atom": {"50 K": 37, "100 K": 34, "200 K": 18, "298 K": -8, "600 K": -129, "1000 K": -349}, "vibrational_entropy_J_per_K_mol_atoms": {"50 K": 2.5, "100 K": 8.9, "200 K": 21.0, "298 K": 29.7, "600 K": 46.3, "1000 K": 58.9}, "isochoric_heat_capacity_J_per_K_mol_atoms": {"50 K": 5.5, "100 K": 13.6, "200 K": 20.6, "298 K": 22.8, "600 K": 24.4, "1000 K": 24.7}, "isochoric_specific_heat_at_298_K_J_per_g_K": 0.471, "mean_on_site_force_constant_N_per_m": {"Ca": 115, "Sn": 120, "S": 84, "F": 100}, "rms_displacement_along_one_axis_at_298_K_Å": {"Ca": 0.092, "Sn": 0.093, "S": 0.103, "F": 0.095}, "rms_displacement_along_one_axis_at_0_K_Å": {"Ca": 0.049, "Sn": 0.039, "S": 0.056, "F": 0.059}, "rms_displacement_by_axis_at_298_K_Å": {"Ca": {"c": 0.105, "perpendicular to c": 0.085}, "Sn": {"c": 0.104, "perpendicular to c": 0.088}, "S": {"c": 0.108, "perpendicular to c": 0.1}, "F": {"c": 0.104, "perpendicular to c": 0.089}}}, "structure": {"origin_choice": 2, "cell": {"a": 3.761, "c": 14.019}, "sites": [["Ca", "2c", 0.25, 0.25, 0.0967], ["Sn", "2c", 0.25, 0.25, 0.6426], ["S", "2c", 0.25, 0.25, 0.396], ["S", "2c", 0.25, 0.25, 0.814], ["F", "2a", 0.75, 0.25, 0]], "relaxed_in": "r²SCAN+rVV10", "starting_structure": "a calculated one from the Alexandria database"}, "ground_state": {"method": "r²SCAN+rVV10", "program": "dft", "energy_above_hull_meV_per_atom": 45, "magnetic_order": "none"}, "notes_on_the_results": {"notes": ["The zone's boundary is listed only where a wave doubles the cell. The softest mode there has 44% of its kinetic energy on Sn, 24% on S, 22% on Ca and 10% on F, and moves the atoms mostly perpendicular to c.", "The spectrum has no gap wider than 6 cm⁻¹.", "The displacements are rough, since they rest on long waves that slide layers, chains or molecules past one another."]}, "run_times": {"this_property": ["r²SCAN+rVV10 single point (10 atoms, 288 k-points): 16 s on 4 vCPUs (AMD EPYC).", "r²SCAN+rVV10 single point, 37 runs: from 11 s (10 atoms, 288 k-points) to 73 s (20 atoms, 392 k-points) on 16 vCPUs, summing to 17 min.", "phonopy, phonon spectrum and thermal properties from given force constants (10 atoms): 2 s on 4 vCPUs (AMD EPYC).", "phonopy, phonon density of states from given force constants (10 atoms): 1 s on 4 vCPUs (AMD EPYC).", "phonopy, phonon dispersion from given force constants (10 atoms): 1 s on 4 vCPUs (AMD EPYC).", "Together these used 4.4 vCPU-hours."]}}